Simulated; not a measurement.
{"formula": "LaCrAsO", "space_group": "P4/nmm", "property": "magnetic ground state among collinear orders", "method": {"name": "r²SCAN", "program": "dft", "known_error": "On metals of V to Ni other than oxides and halides in our tests, it told rightly whether a magnet has a net moment or is an antiferromagnet in 82 of 96, made strong magnets' net moments 14% too large on average, and gave moments to 13 of 22 that have no magnetic order."}, "notes": ["The moments are spins alone, and a site's is that within a sphere whose radius is about 0.4 of its atom's shortest bond.", "r²SCAN can give a metal moments that are too large, or that the real one lacks, and can choose the wrong order."], "caution": "Some of these results are doubtful; see the notes after them.", "structure": {"origin_choice": 2, "cell": {"a": 4.074, "c": 9.11}, "sites": [["La", "2c", 0.25, 0.25, 0.3658], ["Cr", "2a", 0.75, 0.25, 0], ["As", "2c", 0.25, 0.25, 0.8347], ["O", "2b", 0.75, 0.25, 0.5]], "relaxed_in": "r²SCAN", "starting_structure": "a measured one from the Crystallography Open Database"}, "values": {"magnetic_order": "antiferromagnetic", "kind_of_order_is_decided_in_this_method": true, "net_moment_μB_per_formula_unit": 0.0, "site_moments_μB": {"Cr": [3.09, -3.09]}, "list_of_orders": [{"order": "the ground state's order (spins opposed in all of the Cr–Cr pairs at 2.91 Å and all at 8.83 Å)", "energy_meV_per_magnetic_atom": -138}, {"order": "spins opposed in all of the Cr–Cr pairs at 2.91 Å and half at 8.83 Å", "energy_meV_per_magnetic_atom": -138}, {"order": "spins opposed in all of the Cr–Cr pairs at 2.91 Å and none at 8.83 Å", "energy_meV_per_magnetic_atom": -138}, {"order": "spins opposed in half of the Cr–Cr pairs at 2.91 Å and none at 8.83 Å", "energy_meV_per_magnetic_atom": -42}, {"order": "parallel spins", "energy_meV_per_magnetic_atom": 0}]}, "measured": ["The measured magnetic order is antiferromagnetic, in a G-type pattern (quoted by Lin et al., Materials, 2022).", "A real order can be non-collinear, or repeat over a longer distance than any of the few arrangements that are calculated."], "ground_state": {"method": "r²SCAN", "program": "dft", "energy_above_hull_meV_per_atom": 0}, "notes_on_the_results": {"notes": ["By their coarse meshes of k-points, the list's energies can be several meV off.", "Spins are opposed in all of the Cr–Cr pairs at 2.88 Å and in none at 4.07 Å.", "This is the lowest state found from 11 collinear starts. The list's distances and energies, per Cr, are from rougher runs with fewer k-points, on the structure relaxed from parallel spins. With the two compared states relaxed and with the full k-points, this state lies 171 meV per Cr below parallel spins. The list leaves out further states, from −41 up."]}}